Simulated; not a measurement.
{"material": "Im-3m Na(100) on Fm-3m TaC(100)", "family": "joints between two conductors", "design": {"substrate": "TaC", "film": "Na", "fit": 1}, "method": "One abrupt interface between two stoichiometric slabs in vacuum, at 0 K, with the film strained to the substrate. Indices are on the axes of each space group's standard setting. Each crystal was relaxed beforehand in r²SCAN+rVV10 in VASP. The learned potential PET-MAD ranked its faces and endings, and with D3 chose the arrangement, and but for magnetic metals and some other magnets set the film's thinning and inner displacements and each slab's far face, which DFT holds as they are. r²SCAN+rVV10 in our DFT code (PAW, 480 eV, dipole correction) relaxed up to 6 Å on each side of the interface, and the same atoms of each slab alone, for up to three pairs of endings. The values are those of the pair with the highest work of separation less the cost of its two cuts, which is the potential's less what the bare slabs gain in DFT.", "check_against_measurements": {"summary": "The works were compared with published values for 30 pairs. The 6 pairs of solid elements, whose values rest on estimated surface energies, were 0.27 J/m² off (root mean square), but the 24 of a metal on a carbide, nitride or boride, mostly measured as liquid drops and then raised by 28% (the median by which the solid metals' calculated surface energies exceed their liquids' measured surface tensions), were 1.3 J/m² too high on average, and their differences hardly beat predicting none (1.15 against 1.26 J/m²). The work functions of 41 faces, nearly all of elements, were 0.31 eV off, and 0.11 eV too low on average. Works between other compounds, and the distance, are unchecked. About a fifth of the library was added after this comparison: most of its magnets, ordered alloys and semimetals, every crystal of over 24 atoms, and those with Pr, Nd or a noble gas.", "properties": {"work of separation": {"bar": "missed, with an error in a change of 1.18 J/m², against a bar of 0.45 and 1.44 for predicting no change", "least_change_taken_as_resolved": "1.45 J/m²"}, "contact potential": {"bar": "missed, with an error in a change of 0.41 eV, against a bar of 0.30 and 0.82 for predicting no change", "least_change_taken_as_resolved": "0.45 eV"}}}, "warnings": ["Nothing tests how far the two crystals would react in time, or whether this interface could be grown. Other faces, endings or oxygen contents can give very different values."], "caution": "Some of these results are doubtful; see the notes after them.", "substrate": {"formula": "TaC", "space_group": "Fm-3m", "lattice_lengths_A": [4.455, 4.455, 4.455], "face": "(100)", "cells_in_the_ending": 1, "outer_planes_before_relaxing": "TaC, TaC at 2.2 Å", "on_the_relaxed_bare_face": "each element's outermost atom lies at a depth of 0.0 Å for C and 0.2 Å for Ta", "bare_work_function_eV": 3.71}, "film": {"formula": "Na", "space_group": "Im-3m", "lattice_lengths_A": [4.183, 4.183, 4.183], "face": "(100)", "cells_in_the_ending": 1, "outer_planes_before_relaxing": "Na, Na at 2.1 Å", "note": "The lattice lengths are the unstrained crystal's, and the bare levels the strained film's.", "bare_work_function_eV": 2.69}, "fit": "5 cells of Na(100) on 9 of TaC(100), with [012] along [011], in 89.3 Å² and 138 atoms; the film is strained by +1.0% and +1.0% in the plane and −0.9% along its normal", "values": {"work_of_separation_J_per_m2": 0.81, "shortest_distance_across_A": 2.46, "contact_potential_eV": -1.02}, "standard_errors": {}, "definitions": {"work_of_separation_J_per_m2": "The energy to part the interface into two relaxed slabs, with the film still strained.", "shortest_distance_across_A": "The shortest distance between an atom of the substrate and one of the film.", "contact_potential_eV": "The film's work function less the substrate's, on the bare faces that join."}, "search": ["the learned potential PET-MAD, with D3's dispersion, relaxed 32 placings, and has a work of separation of 0.84 J/m² for this one", "TaC ends, before relaxing and in one cell of its face, in TaC, TaC at 2.2 Å"], "other_endings": [], "bonding": "shortest distance across 2.46 Å (Na–C, the film's atom first); contacts within 1.17 times their covalent radii and 0.7 Å of both atoms' shortest: Na–C 6.7 per nm² at 2.46–2.64 Å", "structure": {"cell_A": [[9.451, 0.0, 0.0], [0.0, 9.451, 0.0], [0.0, 0.0, 38.4]], "symbols": "Ta C Ta C Ta C Ta C Ta C Ta C Ta C Ta C Ta C Ta C Ta C Ta C Ta C Ta C Ta C Ta C Ta C Ta C Ta C Ta C Ta C Ta C Ta C Ta C Ta C Ta C Ta C Ta C Ta C Ta C Ta C Ta C Ta C Ta C Ta C Ta C Ta C Ta C Ta C Ta C Ta C Ta C Ta C Ta C Ta C Ta C Ta C Ta C Ta C Ta C Ta C Ta C Ta C Ta C Na Na Na Na Na Na Na Na Na Na Na Na Na Na Na Na Na Na Na Na Na Na Na Na Na Na Na Na Na Na", "substrate_atoms": 108, "positions_from_the_learned_potential_A": [[1.58, 1.58, 7.49], [0.0, 3.15, 7.27], [0.0, 9.45, 9.63], [1.58, 1.58, 9.55], [1.58, 1.58, 11.8], [3.15, -0.0, 11.8], [0.0, 0.0, 14.04], [1.58, 1.57, 14.0], [1.58, 1.57, 16.2], [9.45, 9.45, 16.26], [9.45, 9.44, 18.3], [1.57, 1.57, 18.57], [1.58, 4.73, 7.49], [0.0, 6.3, 7.27], [0.0, 3.15, 9.63], [1.58, 4.73, 9.55], [1.58, 4.73, 11.8], [3.15, 3.15, 11.8], [9.45, 3.15, 14.04], [1.58, 4.72, 14.0], [1.57, 4.73, 16.19], [0.0, 3.15, 16.27], [9.44, 3.15, 18.32], [1.58, 4.73, 18.56], [1.58, 7.88, 7.49], [0.0, 0.0, 7.27], [0.0, 6.3, 9.63], [1.58, 7.88, 9.55], [1.58, 7.88, 11.8], [3.15, 6.3, 11.8], [0.0, 6.3, 14.05], [1.58, 7.88, 14.0], [1.58, 7.88, 16.18], [9.45, 6.3, 16.27], [0.01, 6.3, 18.33], [1.57, 7.87, 18.56], [4.73, 1.58, 7.49], [3.15, 3.15, 7.27], [3.15, 9.45, 9.63], [4.73, 1.58, 9.55], [4.73, 1.58, 11.8], [6.3, -0.0, 11.8], [3.15, 0.0, 14.05], [4.73, 1.57, 14.01], [4.72, 1.57, 16.21], [3.15, 9.44, 16.3], [3.14, 9.44, 18.36], [4.72, 1.58, 18.58], [4.73, 4.73, 7.49], [3.15, 6.3, 7.27], [3.15, 3.15, 9.63], [4.73, 4.73, 9.55], [4.73, 4.73, 11.8], [6.3, 3.15, 11.8], [3.15, 3.15, 14.04], [4.73, 4.72, 14.0], [4.73, 4.72, 16.18], [3.15, 3.15, 16.27], [3.15, 3.17, 18.32], [4.72, 4.72, 18.55], [4.73, 7.88, 7.49], [3.15, 0.0, 7.27], [3.15, 6.3, 9.63], [4.73, 7.88, 9.55], [4.73, 7.88, 11.8], [6.3, 6.3, 11.8], [3.15, 6.3, 14.04], [4.73, 7.88, 14.0], [4.74, 7.88, 16.2], [3.16, 6.3, 16.26], [3.17, 6.31, 18.31], [4.73, 7.87, 18.57], [7.88, 1.58, 7.49], [6.3, 3.15, 7.27], [6.3, 9.45, 9.63], [7.88, 1.58, 9.55], [7.88, 1.58, 11.8], [9.45, -0.0, 11.8], [6.3, 0.0, 14.06], [7.88, 1.57, 14.0], [7.88, 1.57, 16.19], [6.31, 0.0, 16.3], [6.32, 0.01, 18.36], [7.88, 1.57, 18.57], [7.88, 4.73, 7.49], [6.3, 6.3, 7.27], [6.3, 3.15, 9.63], [7.88, 4.73, 9.55], [7.88, 4.73, 11.8], [9.45, 3.15, 11.8], [6.3, 3.15, 14.05], [7.88, 4.73, 14.0], [7.87, 4.72, 16.2], [6.3, 3.14, 16.28], [6.3, 3.14, 18.33], [7.87, 4.72, 18.58], [7.88, 7.88, 7.49], [6.3, 0.0, 7.27], [6.3, 6.3, 9.63], [7.88, 7.88, 9.55], [7.88, 7.88, 11.8], [9.45, 6.3, 11.8], [6.3, 6.3, 14.05], [7.88, 7.88, 14.01], [7.87, 7.87, 16.2], [6.3, 6.3, 16.27], [6.31, 6.28, 18.33], [7.88, 7.87, 18.6], [6.7, 1.17, 31.13], [7.64, 4.0, 29.06], [6.71, 1.18, 27.0], [7.64, 4.17, 24.87], [7.09, 1.29, 22.56], [7.7, 4.44, 21.09], [8.59, 6.84, 31.13], [0.08, 0.22, 29.06], [8.6, 6.85, 27.0], [9.4, 0.08, 24.89], [8.52, 7.81, 21.21], [0.87, 1.45, 20.97], [2.92, 8.73, 31.13], [3.86, 2.11, 29.06], [2.93, 8.74, 27.0], [4.13, 1.88, 24.88], [2.58, 8.66, 22.85], [4.34, 1.96, 21.05], [4.81, 4.95, 31.13], [5.75, 7.78, 29.06], [4.82, 4.96, 27.0], [5.88, 7.83, 24.68], [4.68, 4.87, 23.13], [5.03, 7.68, 21.02], [1.03, 3.06, 31.13], [1.97, 5.89, 29.06], [1.04, 3.07, 27.0], [1.84, 6.08, 24.94], [1.22, 3.06, 23.64], [1.82, 5.21, 21.04]], "relaxed_positions_A": [[1.58, 1.58, 7.49], [0.0, 3.15, 7.27], [0.0, 9.45, 9.63], [1.58, 1.58, 9.55], [1.58, 1.58, 11.8], [3.15, 0.0, 11.8], [0.01, -0.0, 14.05], [1.56, 1.58, 14.0], [1.63, 1.57, 16.2], [9.43, 9.46, 16.26], [9.44, 9.45, 18.32], [1.56, 1.57, 18.53], [1.58, 4.73, 7.49], [0.0, 6.3, 7.27], [0.0, 3.15, 9.63], [1.58, 4.73, 9.55], [1.58, 4.73, 11.8], [3.15, 3.15, 11.8], [9.45, 3.16, 14.06], [1.59, 4.73, 14.0], [1.52, 4.71, 16.2], [0.0, 3.13, 16.27], [9.44, 3.15, 18.34], [1.59, 4.73, 18.55], [1.58, 7.88, 7.49], [0.0, 0.0, 7.27], [0.0, 6.3, 9.63], [1.58, 7.88, 9.55], [1.58, 7.88, 11.8], [3.15, 6.3, 11.8], [-0.01, 6.3, 14.06], [1.57, 7.87, 14.0], [1.58, 7.89, 16.19], [9.47, 6.32, 16.27], [0.01, 6.31, 18.34], [1.57, 7.87, 18.56], [4.73, 1.58, 7.49], [3.15, 3.15, 7.27], [3.15, 9.45, 9.63], [4.73, 1.58, 9.55], [4.73, 1.58, 11.8], [6.3, 0.0, 11.8], [3.15, 0.0, 14.06], [4.73, 1.58, 14.0], [4.69, 1.54, 16.2], [3.14, 9.43, 16.28], [3.14, 9.44, 18.36], [4.73, 1.59, 18.56], [4.73, 4.73, 7.49], [3.15, 6.3, 7.27], [3.15, 3.15, 9.63], [4.73, 4.73, 9.55], [4.73, 4.73, 11.8], [6.3, 3.15, 11.8], [3.15, 3.14, 14.06], [4.72, 4.73, 14.0], [4.77, 4.71, 16.19], [3.15, 3.18, 16.27], [3.15, 3.17, 18.34], [4.72, 4.73, 18.55], [4.73, 7.88, 7.49], [3.15, 0.0, 7.27], [3.15, 6.3, 9.63], [4.73, 7.88, 9.55], [4.73, 7.88, 11.8], [6.3, 6.3, 11.8], [3.15, 6.31, 14.05], [4.73, 7.87, 14.0], [4.73, 7.92, 16.2], [3.16, 6.29, 16.26], [3.16, 6.3, 18.33], [4.72, 7.87, 18.54], [7.88, 1.58, 7.49], [6.3, 3.15, 7.27], [6.3, 9.45, 9.63], [7.88, 1.58, 9.55], [7.88, 1.58, 11.8], [9.45, 0.0, 11.8], [6.29, -0.0, 14.06], [7.88, 1.57, 14.0], [7.86, 1.61, 16.2], [6.33, 0.0, 16.28], [6.32, 0.01, 18.35], [7.88, 1.57, 18.55], [7.88, 4.73, 7.49], [6.3, 6.3, 7.27], [6.3, 3.15, 9.63], [7.88, 4.73, 9.55], [7.88, 4.73, 11.8], [9.45, 3.15, 11.8], [6.3, 3.15, 14.06], [7.87, 4.72, 14.0], [7.89, 4.75, 16.2], [6.3, 3.14, 16.27], [6.3, 3.15, 18.34], [7.87, 4.71, 18.56], [7.88, 7.88, 7.49], [6.3, 0.0, 7.27], [6.3, 6.3, 9.63], [7.88, 7.88, 9.55], [7.88, 7.88, 11.8], [9.45, 6.3, 11.8], [6.31, 6.3, 14.06], [7.88, 7.89, 14.0], [7.87, 7.82, 16.2], [6.27, 6.3, 16.27], [6.3, 6.29, 18.35], [7.88, 7.89, 18.57], [6.71, 1.1, 31.3], [7.66, 3.93, 29.23], [6.72, 1.11, 27.16], [7.61, 4.14, 25.01], [7.4, 1.34, 22.6], [7.74, 4.52, 21.09], [8.6, 6.77, 31.3], [0.09, 0.15, 29.23], [8.61, 6.78, 27.16], [9.42, 0.03, 25.22], [8.39, 7.85, 21.17], [1.22, 1.46, 20.96], [2.93, 8.66, 31.3], [3.88, 2.04, 29.23], [2.94, 8.68, 27.16], [4.16, 1.83, 24.99], [2.41, 8.51, 22.98], [4.56, 1.78, 21.06], [4.82, 4.88, 31.3], [5.77, 7.72, 29.23], [4.83, 4.89, 27.16], [5.89, 7.78, 24.74], [4.66, 4.79, 22.93], [4.89, 7.74, 21.02], [1.04, 2.99, 31.3], [1.98, 5.82, 29.23], [1.05, 3.0, 27.16], [1.93, 5.94, 25.19], [1.17, 2.98, 23.72], [1.72, 5.1, 21.06]], "largest_force_eV_per_A": 0.07}, "notes_on_the_results": {"warnings": ["The joined cell has rearranged, moving an atom of Na in Na by 2.1 Å, and another search could end elsewhere."]}, "run_times": ["structure search with the learned potential PET-MAD and D3 (138 atoms): 140 s on 16 vCPUs (AMD EPYC).", "r²SCAN+rVV10 relaxation of a slab in our DFT code, 3 runs (30 to 138 atoms): 15 to 418 s each on 16 vCPUs (AMD EPYC).", "r²SCAN+rVV10 single point of a slab in our DFT code, 3 runs (30 to 138 atoms): 11 to 259 s each on 16 vCPUs (AMD EPYC)."]}